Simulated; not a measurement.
{"formula": "La3MgBi5", "space_group": "P6_3/mcm", "property": "plasma frequency and Fermi velocity", "method": {"name": "r²SCAN+rVV10", "program": "The DFT code and BoltzTraP2 26.3.1", "known_error": "In our tests on 28 metals, its plasma frequencies missed the measured ones by 13% in the median and were mostly too high, most of all in the magnets Fe and FeSn, at 1.7 and 2.6 times the measured."}, "notes": ["BoltzTraP2 interpolated the bands from 4060 irreducible k-points. The sums over the Fermi surface are at 300 K, without spin–orbit coupling. The plasma frequency is Drude's, unscreened. All electrons are taken to have one mean free path λ, which isn't calculated. Correlations that make electrons heavier are left out."], "values": {"plasma_frequency_eV": 2.65, "rms_fermi_velocity_1e5_m_per_s": 3.67, "resistivity_times_mean_free_path_1e-16_ohm_m2": 31.0, "lowest_plasma_frequency_eV": 2.41, "highest_plasma_frequency_eV": 3.07, "resistivity_times_mean_free_path_along_best_axis_1e-16_ohm_m2": 23.3, "resistivity_times_mean_free_path_along_worst_axis_1e-16_ohm_m2": 37.1}, "structure": {"cell": {"a": 9.807, "c": 6.537}, "sites": [["La", "6g", 0.38, 0, 0.25], ["Mg", "2b", 0, 0, 0], ["Bi", "4d", "1/3", "2/3", 0], ["Bi", "6g", 0.7349, 0, 0.25]], "relaxed_in": "r²SCAN+rVV10", "starting_structure": "a calculated one from the Materials Project"}, "ground_state": {"method": "r²SCAN+rVV10", "program": "dft", "energy_above_hull_meV_per_atom": 46, "magnetic_order": "none"}, "notes_on_the_results": {"notes": ["The plasma frequency is 2.41 eV in the ab plane and 3.07 along c, with a root mean square of 2.65.", "The resistivity times λ is 37.1 × 10⁻¹⁶ Ω m² in the ab plane and 23.3 along c, with a harmonic mean of 31.0."]}, "run_times": {"this_property": ["r²SCAN+rVV10 single point with band energies, 17 runs (18 atoms, 96 k-points): from 14 s (bands at 20 k-points) to 2.6 min (bands at 1,015 k-points) on 16 vCPUs (AMD EPYC), summing to 24 min.", "BoltzTraP2, band interpolation and Boltzmann transport, 6 runs (18 atoms, 10 bands): from 3 s (20 irreducible k-points) to 23 s (1,575 irreducible k-points) on 4 vCPUs (Intel Xeon), summing to 50 s.", "BoltzTraP2, band interpolation and Boltzmann transport (18 atoms, 10 bands, 4,060 irreducible k-points): 1.9 min on 32 vCPUs (Intel Xeon).", "Together these used 7.5 vCPU-hours."]}}